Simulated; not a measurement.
{"material": "amorphous SiO₂/largely crystalline HfO₂ with an oxide layer of 50% Ba and 50% La, at 3.6×10¹⁴ cations/cm²", "family": "thinner and thicker dipole layers between amorphous silica and largely crystalline hafnia", "design": {"dopant": "La", "codopant": "Ba", "share": 50, "cations": 4}, "added_cations_1e14_per_cm2": {"Ba": 1.81, "La": 1.81}, "method": "Learned potentials made this structure. NEP89 quenched the two films, and PET-MAD relaxed them, and then, with every mass set to 25 u, melted the middle of the stack at 5000 K, held it at 3200 K for 4.5 ps, cooled it to 1400 K in 9 ps and then to 100 K, and relaxed it. r²SCAN at 500 eV (PAW, Γ point, dipole correction) then relaxed it for up to 12 steps, towards 0.12 eV/Å. Atoms tagged 0 stayed where the potentials put them, and those tagged 2 moved as one body. The undoped stacks' and crystalline oxides' values were calculated beforehand in the DFT code, with the same PAW files. A threshold shift is the vacuum step of a blank, which is the same stack with a layer of HfO₂, less this stack's. The blank's layer has as many cations as this one. What HSE06 adds to the blank is taken from a blank with eight. No cell was tested for whether bonds still join the silica to the hafnia.", "check_against_measurements": "At this dose the method failed its check. With La, Al and Y, mean shifts from the blank were 0.165 V off, where predicting no shift gives 0.166, though the three came out in the measured order. From the stack with no layer, which wasn't the check's zero, they were 0.05 V off. The measured values were interpolated or scaled from other doses, and the other elements and quantities are unchecked at this one. No measured shift was compared for Ba. Measured with La alone, in other stacks: −55 mV for each 10¹⁴/cm² (Suarez-Segovia et al., IEEE Electron Device Letters), and −0.35 V from a cap of unknown dose (Sato et al., VLSI Symposium 2008).", "limits": "There is no silicon channel, gate metal or fixed charge, and the layer was put at the interface by hand. The potentials have no explicit long-range electrostatics. PET-MAD's energies favour large dipoles more than r²SCAN's do, so it probably exaggerates differences between layers. The slab's free faces can set its gap. The melt's height is fixed by an assumed volume for each oxide, which the added thickness mostly repeats.", "note": "This is one small glass. Its step scatters from glass to glass by 0.6 to 1.2 V, depending on the layer, so only the mean of many is a prediction. A state's shares are as the DFT code divides it among the atoms, and another division would give other shares.", "zero_of_the_shifts": "The blank only adds HfO₂ to HfO₂, which should shift nothing, yet its vacuum step lies 0.21 ± 0.05 V from that of the stack with no layer, for an unknown cause. So the zero of these shifts is unsure by about that much, and those from the blank were mostly more negative than the measured ones.", "threshold_shift_of_all_cells_V": {"mean": -0.642, "standard_error": 0.069, "cells": 128, "mean_from_the_stack_with_no_layer": -0.429}, "r2SCAN": {"vacuum_step_hafnia_less_silica_eV": 0.033, "slab_gap_eV": 3.607, "highest_filled_state_shares": {"Si": 0.0, "O": 0.93, "Hf": 0.03, "La": 0.04, "Ba": 0.0}, "lowest_empty_state_shares": {"Si": 0.33, "O": 0.64, "Hf": 0.0, "La": 0.01, "Ba": 0.02}, "threshold_shift_V": -1.592, "largest_force_left_eV_per_angstrom": 0.115, "dopants": {"Ba": {"effective_coordination_number": 3.72, "oxygen_bond_angstrom": 2.608, "share_of_its_oxygens_on_Si": 0.78, "share_of_its_oxygens_on_Hf": 0.44}, "La": {"effective_coordination_number": 4.52, "oxygen_bond_angstrom": 2.389, "share_of_its_oxygens_on_Si": 0.3, "share_of_its_oxygens_on_Hf": 0.7}}, "Si_O_Si_bridges": 45, "oxygens_on_one_Si": 6, "O_O_bonds": 0}, "structure_from_the_learned_potentials": {"cell_angstrom": [10.5, 10.5, 28.0], "elements": "Si O Si O Si O Si Si O O O Si O Si O O O Si O O O O Si O Si O O O O Si O O O O O O Si Si Si Si Si O O O O O Si O O O O O O O O O Si O O O Si Si O O O Si O Si O O Si Si O O Hf Hf O O Hf O Hf O O O O Hf Hf O Hf O Hf O O Hf O O O O O Hf O Hf O O O O Hf O O O O Hf O O Hf O O Hf Hf O O Hf O Hf Hf O Hf O O O Hf O O O Hf O O O O O O Hf Hf O La O O Ba La O O O Ba", "tags": "010100001111110111111101100110010010111010000111100000100001010011010010121221122121122112221112211121211111221211112211122212121221221222121222111111111", "positions_angstrom": [[3.743, 9.258, 7.277], [5.13, 4.528, 10.435], [0.996, 9.025, 6.436], [3.114, 2.822, 13.554], [5.669, 6.847, 7.443], [3.729, 0.395, 7.491], [1.188, 6.043, 6.116], [9.689, 3.949, 5.885], [7.732, 9.715, 12.572], [2.509, 9.635, 13.008], [9.296, 3.976, 12.761], [8.724, 1.36, 9.326], [1.743, 6.899, 10.114], [1.808, 5.214, 10.276], [6.398, 7.084, 8.868], [3.51, 7.126, 13.574], [1.995, 4.394, 11.736], [5.188, 6.97, 13.592], [0.295, 4.718, 9.946], [8.959, 0.166, 10.388], [5.842, 8.035, 12.503], [3.64, 2.475, 10.933], [3.985, 4.706, 6.238], [8.617, 1.55, 12.605], [2.512, 2.786, 12.081], [5.349, 4.508, 5.312], [6.988, 3.467, 7.146], [8.754, 2.725, 10.243], [1.559, 1.434, 11.895], [10.188, 5.199, 8.55], [9.614, 4.097, 7.512], [10.395, 9.993, 12.488], [8.946, 6.193, 8.835], [3.477, 3.138, 6.476], [1.418, 8.171, 14.957], [4.702, 2.614, 8.558], [6.186, 4.754, 11.626], [7.49, 8.105, 12.296], [4.109, 3.5, 9.761], [4.295, 1.884, 7.173], [8.46, 3.014, 11.834], [2.595, 9.152, 6.128], [4.532, 5.652, 7.488], [8.241, 4.316, 5.179], [0.747, 9.041, 8.046], [2.856, 4.449, 9.306], [2.832, 8.527, 14.254], [5.492, 5.481, 12.902], [7.97, 7.967, 10.714], [8.18, 1.117, 6.141], [0.695, 7.567, 5.769], [9.844, 1.242, 8.151], [0.072, 10.287, 5.947], [0.232, 5.026, 5.299], [1.56, 9.529, 10.542], [2.716, 5.594, 5.712], [6.854, 4.629, 5.994], [5.634, 1.477, 6.361], [7.288, 1.22, 8.552], [6.837, 3.32, 12.06], [9.772, 1.103, 6.499], [8.968, 0.082, 12.008], [5.046, 8.304, 6.94], [3.22, 8.6, 8.67], [7.384, 5.524, 10.856], [7.694, 6.688, 9.762], [6.85, 6.189, 6.504], [1.744, 8.463, 9.333], [0.929, 5.877, 7.727], [10.278, 2.436, 5.701], [1.418, 10.295, 11.986], [7.044, 1.832, 7.056], [7.119, 1.326, 18.546], [3.127, 3.065, 20.808], [5.657, 1.5, 17.184], [1.878, 6.557, 22.394], [5.981, 4.811, 22.818], [8.28, 7.154, 13.244], [3.068, 10.12, 18.591], [0.731, 4.808, 22.821], [1.878, 3.059, 22.394], [10.284, 1.403, 15.398], [8.376, 3.058, 20.808], [4.347, 1.42, 19.139], [6.982, 3.449, 17.007], [9.79, 8.307, 21.29], [7.128, 3.059, 22.395], [4.565, 10.272, 17.222], [2.957, 3.006, 18.69], [0.734, 8.308, 22.814], [4.54, 8.311, 21.29], [5.655, 10.061, 21.005], [4.334, 4.803, 19.194], [5.712, 4.919, 17.713], [9.625, 3.146, 17.237], [0.733, 1.309, 22.817], [8.375, 6.562, 20.808], [9.592, 1.309, 19.067], [1.78, 8.316, 18.677], [5.366, 8.245, 16.832], [3.174, 4.812, 22.766], [8.355, 6.509, 18.692], [0.404, 6.556, 21.005], [7.094, 4.778, 19.159], [4.338, 8.25, 18.903], [1.795, 10.158, 16.94], [8.348, 10.068, 18.603], [9.158, 8.29, 19.243], [0.406, 3.059, 21.004], [3.125, 10.058, 20.806], [6.967, 9.293, 17.42], [9.791, 4.807, 21.291], [1.818, 4.782, 18.866], [9.718, 6.646, 17.178], [0.421, 1.229, 17.284], [9.809, 9.878, 17.241], [8.425, 1.313, 22.766], [1.877, 10.058, 22.391], [0.734, 8.34, 16.94], [1.842, 1.299, 18.872], [6.698, 6.722, 17.588], [9.791, 1.31, 21.29], [5.983, 1.309, 22.82], [7.127, 6.56, 22.393], [8.224, 3.086, 18.688], [3.175, 8.309, 22.765], [2.954, 6.55, 18.623], [3.175, 1.311, 22.759], [1.726, 6.429, 16.963], [8.422, 4.81, 22.763], [4.54, 4.81, 21.291], [9.591, 4.846, 19.122], [8.426, 8.31, 22.766], [8.375, 10.061, 20.809], [0.367, 4.883, 17.383], [5.654, 3.06, 21.006], [3.126, 6.56, 20.808], [5.984, 8.312, 22.817], [4.374, 3.209, 17.073], [0.402, 10.058, 21.004], [0.529, 4.65, 15.303], [4.543, 1.309, 21.289], [7.129, 10.06, 22.395], [5.654, 6.561, 21.003], [2.773, 4.3, 15.329], [5.791, 7.17, 15.05], [4.055, 9.119, 15.091], [5.224, 0.48, 13.498], [8.747, 2.773, 15.04], [6.425, 1.362, 15.384], [4.252, 6.284, 17.04], [1.735, 3.031, 16.986], [10.469, 6.232, 13.338]]}, "structure_after_r2SCAN": {"cell_angstrom": [10.5, 10.5, 28.0], "elements": "Si O Si O Si O Si Si O O O Si O Si O O O Si O O O O Si O Si O O O O Si O O O O O O Si Si Si Si Si O O O O O Si O O O O O O O O O Si O O O Si Si O O O Si O Si O O Si Si O O Hf Hf O O Hf O Hf O O O O Hf Hf O Hf O Hf O O Hf O O O O O Hf O Hf O O O O Hf O O O O Hf O O Hf O O Hf Hf O O Hf O Hf Hf O Hf O O O Hf O O O Hf O O O O O O Hf Hf O La O O Ba La O O O Ba", "tags": "010100001111110111111101100110010010111010000111100000100001010011010010121221122121122112221112211121211111221211112211122212121221221222121222111111111", "positions_angstrom": [[3.743, 9.258, 7.277], [5.158, 4.536, 10.404], [0.996, 9.025, 6.436], [3.321, 2.843, 13.436], [5.669, 6.847, 7.443], [3.729, 0.395, 7.491], [1.188, 6.043, 6.116], [9.689, 3.949, 5.885], [7.759, 9.801, 12.504], [2.626, 9.738, 12.85], [9.372, 4.104, 12.607], [8.727, 1.389, 9.311], [1.732, 6.935, 10.114], [1.83, 5.246, 10.262], [6.398, 7.084, 8.868], [3.622, 7.221, 13.466], [2.064, 4.445, 11.715], [5.298, 7.096, 13.42], [0.328, 4.724, 9.93], [8.997, 0.21, 10.362], [5.904, 8.048, 12.222], [3.615, 2.482, 10.85], [3.985, 4.706, 6.238], [8.72, 1.645, 12.509], [2.554, 2.823, 12.048], [5.349, 4.508, 5.312], [6.988, 3.467, 7.146], [8.757, 2.793, 10.15], [1.542, 1.522, 11.866], [10.188, 5.199, 8.55], [9.614, 4.097, 7.512], [10.438, 10.036, 12.458], [8.946, 6.193, 8.835], [3.477, 3.138, 6.476], [1.56, 8.353, 14.797], [4.702, 2.614, 8.558], [6.212, 4.792, 11.592], [7.555, 8.195, 12.177], [4.111, 3.534, 9.734], [4.295, 1.884, 7.173], [8.517, 3.106, 11.744], [2.595, 9.152, 6.128], [4.532, 5.652, 7.488], [8.241, 4.316, 5.179], [0.747, 9.041, 8.046], [2.877, 4.504, 9.271], [2.979, 8.668, 14.111], [5.505, 5.519, 12.866], [8.061, 8.055, 10.601], [8.18, 1.117, 6.141], [0.695, 7.567, 5.769], [9.844, 1.242, 8.151], [0.072, 10.287, 5.947], [0.232, 5.026, 5.299], [1.55, 9.601, 10.493], [2.716, 5.594, 5.712], [6.854, 4.629, 5.994], [5.634, 1.477, 6.361], [7.288, 1.22, 8.552], [6.892, 3.371, 12.013], [9.772, 1.103, 6.499], [9.021, 0.149, 11.979], [5.046, 8.304, 6.94], [3.22, 8.6, 8.67], [7.387, 5.605, 10.851], [7.715, 6.738, 9.745], [6.85, 6.189, 6.504], [1.742, 8.492, 9.338], [0.929, 5.877, 7.727], [10.278, 2.436, 5.701], [1.448, 10.382, 11.939], [7.044, 1.832, 7.056], [7.595, 1.528, 18.198], [3.631, 3.285, 20.456], [6.07, 1.728, 16.912], [2.383, 6.777, 22.042], [6.486, 5.032, 22.466], [8.344, 7.256, 13.127], [3.488, 10.336, 18.252], [1.236, 5.028, 22.469], [2.383, 3.28, 22.042], [10.712, 1.624, 15.067], [8.881, 3.279, 20.456], [4.83, 1.655, 18.781], [7.382, 3.615, 16.693], [10.294, 8.528, 20.938], [7.633, 3.28, 22.043], [5.002, 10.48, 16.876], [3.403, 3.236, 18.355], [1.238, 8.528, 22.463], [5.045, 8.532, 20.938], [6.16, 10.281, 20.653], [4.797, 5.009, 18.861], [6.138, 5.119, 17.376], [10.031, 3.363, 16.896], [1.238, 1.53, 22.465], [8.88, 6.783, 20.456], [10.065, 1.541, 18.734], [2.239, 8.551, 18.44], [5.768, 8.432, 16.592], [3.679, 5.033, 22.414], [8.79, 6.727, 18.338], [0.909, 6.776, 20.653], [7.551, 4.997, 18.803], [4.801, 8.438, 18.542], [2.169, 10.333, 16.664], [8.803, 10.29, 18.3], [9.796, 8.487, 18.821], [0.911, 3.28, 20.652], [3.629, 10.279, 20.455], [7.393, 9.42, 17.252], [10.296, 5.028, 20.939], [2.263, 4.982, 18.582], [10.063, 6.797, 16.775], [0.865, 1.458, 16.926], [10.162, 10.165, 16.862], [8.93, 1.533, 22.414], [2.382, 10.278, 22.04], [1.005, 8.541, 16.823], [2.315, 1.526, 18.53], [7.112, 6.903, 17.236], [10.296, 1.53, 20.938], [6.487, 1.53, 22.468], [7.631, 6.781, 22.041], [8.675, 3.3, 18.368], [3.68, 8.53, 22.413], [3.377, 6.754, 18.323], [3.679, 1.532, 22.408], [2.091, 6.675, 16.747], [8.927, 5.031, 22.411], [5.045, 5.031, 20.939], [10.043, 5.079, 18.778], [8.93, 8.53, 22.414], [8.879, 10.282, 20.457], [0.817, 5.06, 17.076], [6.159, 3.28, 20.654], [3.63, 6.78, 20.456], [6.488, 8.533, 22.465], [4.788, 3.429, 16.718], [0.907, 10.279, 20.652], [1.019, 4.919, 14.988], [5.047, 1.53, 20.937], [7.633, 10.28, 22.043], [6.159, 6.782, 20.651], [3.216, 4.622, 14.999], [6.049, 7.375, 14.781], [4.248, 9.26, 14.858], [5.291, 0.669, 13.388], [8.987, 2.849, 14.816], [6.808, 1.511, 15.094], [4.633, 6.442, 16.72], [2.139, 3.295, 16.687], [10.592, 6.466, 13.272]]}, "run_times": ["melt and quench of 2 cells with the learned potential PET-MAD, 64 runs (153 atoms): 1,863 to 4,908 s each on 4 vCPUs (AMD EPYC, Intel Xeon).", "r²SCAN relaxation, 128 runs (153 atoms): 119 to 816 s each on 16 vCPUs (AMD EPYC, Intel Xeon).", "HSE06 single point, 4 runs (153 atoms): 329 to 444 s each on 16 vCPUs (AMD EPYC)."]}